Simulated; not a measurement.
{"fragment": "cyclo[CH2CH2CH2CHCHCH]", "formula": "C6H9", "face": "Rh(111)", "about": "Part of a network of reactions for the thermal atomic layer deposition of Rh on itself. The slab was cut from the crystal at rev-vdW-DF2's lattice (a = 3.811 Å), and is 6.6 Å thick, with its lowest 50% of atoms held. In rev-vdW-DF2's tests of this slab with Cl, CO and an adatom, a finer k-mesh than the energies' moved an energy of adsorption by up to 0.01 eV (0.6%), a wider cell (where the site was the same) by 0.04 eV (2.1%), and more held layers by 0.06 eV (3.0%), where the percentages are of those energies' mean size. The clean slab has no moment in rev-vdW-DF2, but r²SCAN+rVV10 has a magnetic state that is 3 meV an atom lower, which isn't used.", "method": "Plane-wave PAW DFT. rev-vdW-DF2 made the structures and vibrations, from starts that learned potentials proposed, and r²SCAN+rVV10, optB88-vdW and RPBE are single points on those structures. optB88-vdW is close kin to rev-vdW-DF2, so their agreement shows little, and RPBE has no dispersion, so it binds large fragments too weakly. A star marks what is adsorbed. Each fragment is alone in its cell on a clean face, where a film that grows is crowded and rough. Energies are electronic, with no zero-point energy unless they say so. The slab is Rh64, with its lowest 32 atoms held, in a cell of 1.01 nm² by 25 Å, with a dipole correction. Its k-mesh is 2×2 shifted for structures and 3×3 shifted for energies, which are extrapolated from a Gaussian smearing of 0.2 eV. Each energy had a search for lower electronic states. rev-vdW-DF2's also tested for a magnet, and the other methods have spin only where it found one. Free molecules and solids were relaxed in rev-vdW-DF2 too, in cells and meshes of their own, and each method has one cutoff for them and the slab. Atoms count as bonded within 1.22 times the sum of their covalent radii plus 0.1 Å, and hollows of different stacking aren't told apart. Wavenumbers are with the slab held still, so by the reduced mass the stretch of a bond to one of its atoms is too low, by up to about half where that atom is much the lighter.", "search": "The learned potential PET-MAD relaxed 112 starts, which were made by docking it at random sites. It then tried 96 changes to the lowest. Another learned potential relaxed 144 more starts. DFT relaxed 3 of the proposed structures.", "known_errors": ["Against 9 binding energies of H, O and small molecules on Ru, Rh and Ir, derived from measurements, the mean absolute error was 0.33 eV (29% of the mean size) in rev-vdW-DF2, 0.49 (43%) in r²SCAN+rVV10, 0.33 (29%) in optB88-vdW and 0.29 (25%) in RPBE. In rev-vdW-DF2, all of them were too strong. RPBE's error is mostly that of NH₃ and two alkanes, which it binds too weakly or not at all. In rev-vdW-DF2, 7 differences between them of over 0.2 eV (0.61 on average) were 25% off, and 100% had the right sign. So rev-vdW-DF2 missed our pass mark (0.2 eV and 25%, with differences under 50% off and 85% right in sign). Trends between faces are barely tested. No measured case had a halogen, a precursor or a large ligand, or was on Mo or a compound.", "A random 75 early fragments were searched again, about three times as hard and from another seed. In rev-vdW-DF2 that found a state over 0.1 eV lower (3% of a mean formation energy) in 6 of them, by at most 0.8 eV. The larger ones among them had had about 50 to 65 starts on PET-MAD, where later ones have 112."], "first_starts_that_became_something_else_on_PET-MAD": {"cyclo[CH(CH)CH2CH2CH2CH]*": 3, "cyclo[CCHCH2CH2CH2CH]* + H*": 2, "cyclo[CCH2CH2CH2CHCH]* + H*": 1}, "formation_energy_eV": {"reaction": "6 CH4(g) → cyclo[CH2CH2CH2CHCHCH]* + 7.5 H2(g)", "rev-vdW-DF2": 3.86, "r²SCAN+rVV10": 4.24, "optB88-vdW": 3.89, "RPBE": 6.22, "range": "2.36 eV, 52% of their mean size (0.38 eV without RPBE)", "signs": "agree"}, "in_rev-vdW-DF2": {"bonded": "C to 1 Rh (×3); H to 1 Rh", "bonds_to_the_slab_Å": {"C1–Rh(s)": [2.42], "C3–Rh(s)": [2.13], "H10–Rh(s)": [2.01], "C14–Rh(s)": [2.13]}, "own_bonds_Å": {"C1–C3": 1.44, "C3–C5": 1.52, "C5–C8": 1.52, "C8–C11": 1.52, "C1–C14": 1.45, "C11–C14": 1.52}, "bader_charge_e": -0.04, "bader_charges_e": {"C1": -0.12, "C3": -0.07, "C5": 0.05, "C8": 0.04, "C11": 0.05, "C14": -0.07}, "work_function_eV": {"clean": 5.43, "with_it": 4.39}, "d_band_centre_of_the_bonded_atoms_when_clean_eV": -1.77, "largest_move_of_a_slab_atom_Å": 0.15, "wavenumbers_cm-1": "61 72 91 187 191 289 328 390 448 508 519 647 792 793 818 835 883 901 922 996 1011 1036 1078 1079 1104 1159 1218 1248 1283 1307 1322 1359 1369 1388 1406 1413 2607 2733 2872 2874 2926 2934 2965 2980 2994", "poses_and_their_eV_above_it_on_the_structures_mesh": [["C to 1 Rh (×3); H to 1 Rh", 0.0], ["C to 1 Rh (×3); H to 1 Rh", 0.05], ["C to 1 Rh (×3)", 0.13]], "structure_Å": "C1 0.00 0.00 2.03; H2 0.96 0.58 2.05; C3 -1.21 0.74 2.28; H4 -1.06 1.81 2.50; C5 -2.30 0.09 3.10; H6 -2.11 0.36 4.16; H7 -3.28 0.53 2.84; C8 -2.35 -1.43 2.98; H9 -3.04 -1.85 3.72; H10 -2.83 -1.71 2.00; C11 -0.98 -2.09 3.08; H12 -1.05 -3.16 2.85; H13 -0.64 -2.03 4.14; C14 0.09 -1.43 2.23; H15 1.11 -1.78 2.46; Rh(s) -1.34 0.69 0.15; Rh(s) -2.70 -1.67 -0.01; Rh(s) 0.02 -1.69 0.12"}, "run_times": ["a search for a fragment's poses with the learned potential PET-MAD (79 atoms): 677 s on 16 vCPUs (AMD EPYC).", "relaxations with a learned potential, and not DFT (79 atoms): 22 s on one shared H100.", "rev-vdW-DF2 relaxation of a slab, 4 runs (64 to 79 atoms): 27 to 264 s each on 16 vCPUs (AMD EPYC).", "rev-vdW-DF2 single point on a slab, with a search for lower electronic states, 3 runs (64 to 79 atoms): 18 to 308 s each on 16 vCPUs (AMD EPYC).", "r²SCAN+rVV10 single point on a slab, with a search for lower electronic states, 2 runs (64 to 79 atoms): 101 to 180 s each on 16 vCPUs (AMD EPYC).", "optB88-vdW single point on a slab, with a search for lower electronic states, 2 runs (64 to 79 atoms): 40 to 72 s each on 16 vCPUs (AMD EPYC).", "RPBE single point on a slab, with a search for lower electronic states, 2 runs (64 to 79 atoms): 29 to 60 s each on 16 vCPUs (AMD EPYC).", "rev-vdW-DF2 force constants of an adsorbate by finite differences in the DFT code, 3 runs (79 atoms): 449 to 612 s each on 16 vCPUs (AMD EPYC)."]}